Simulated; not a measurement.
{"property": "capture of carriers at a defect's level", "host": "monoclinic HfO₂", "formula": "HfO2", "space_group": "P2_1/c", "defect": "Sc on a site of Hf next to W on a site of Hf", "symbol": "Sc_Hf–W_Hf", "level": "(0/-1)", "series": ["Capture at the levels of Sc_Hf–W_Hf in monoclinic HfO₂", "Capture at the (0/-1) level of Sc_Hf in monoclinic HfO₂, alone and with a neighbouring defect", "Capture at the (0/-1) level of W_Hf in monoclinic HfO₂, alone and with a neighbouring defect"], "method": "Every value is calculated by DFT, and not measured, in our plane-wave PAW DFT code. Each is under its method's name: the screened hybrid HSE06; DD-r²SCAN, which is r²SCAN with a share of 1/ε∞ = 0.22 of unscreened exact exchange; the middle-range hybrid HISS; or plain r²SCAN, whose gap is too narrow. The cell has 144 sites, on r²SCAN's lattice, with one mean-value k-point and smooth cutoffs centred on 510 eV (HSE06 and HISS) and 540 eV (DD-r²SCAN and r²SCAN). Each charge's start came from a search of many sites, shapes and spins in r²SCAN and HSE06, on an earlier build. HSE06 relaxed those starts. To find two states that a downhill path joins, one charge's structure is then given the other charge and relaxed. Each method relaxed both states at those spins, and followed each along the line through the minima, with closed shells kept unpolarised. Lower electronic states were searched for at both minima's structures, and not at the other points. The points take a looser SCF tolerance than the default, which moved a test's energy by under 0.2 meV. Where the carrier leaves its orbital on the defect, the difference of the two curves is extended as a straight line. Levels have Kumagai and Oba's correction (Phys. Rev. B 89, 195205), and count from that method's own band edges. The ions beyond the cell are added, as a second vibration that a point charge displaces, to the relaxation energies, Huang–Rhys factors, light, barriers and cross-sections. Cross-sections follow Alkauskas, Yan and Van de Walle (Phys. Rev. B 90, 075202), on each method's anharmonic curves. All take HSE06's electron–phonon coupling with the bands within 26 meV of the edge, uncorrected for the cell's charge, and a point charge's Sommerfeld factor at HSE06's harmonic mean mass. That analysis is by our own code. There is no spin–orbit coupling, dispersion term, vibrational entropy or narrowing of the gap by vibrations.", "lab_check": {"result": "This kind missed most of the marks that were set before it was compared with measurements. Only its levels passed. The figures are HSE06's, mostly for Si, Ge and GaN, and no gate oxide or silicon nitride was checked.", "levels": "Passed in HSE06 and DD-r²SCAN, and missed in the other two. 55 of 57 were found, and missed by 0.13 eV on average (10% of the gap), and by up to 0.67. DD-r²SCAN's missed by 0.13, HISS's by 0.18 and r²SCAN's by 0.28. Differences within a host missed by 0.14 eV, which is 90% of their mean size, though those over 0.2 eV had the right sign in 93% of pairs. The only three in oxides (Ga₂O₃ and ZnO) were all about 0.4 eV too shallow (34 to 71% of their depth). HSE06's gaps of GaN and AlN are 8% too narrow, and the other hybrids' 5 to 16% too wide. Oxides' gaps may be further off.", "relaxation_energies": "Missed. 20 were too large by 0.17 eV on average (53% of the measured mean), as an offset and not a factor, and the other hybrids' were larger still. In GaN about 0.07 eV of that comes from how the measured ones are defined. Changes within a host were good to 28%, and those over 0.1 eV had the right sign in 96% of pairs. Ten phonon energies were 37% too low, largely as they leave out the ions beyond the cell.", "light": "Missed. All 16 energies were too low, by 0.45 eV on average (17%; DD-r²SCAN's missed by 12% and HISS's by 11%) and by up to 1.3 in ZnO, though changes over 0.2 eV within a host all had the right sign. Ten widths in GaN were within 11% on average, but their order was unreliable.", "cross_sections": "Missed badly. 30 of 44 got a value. The 16 that release under three times their relaxation energy were off by a median factor of 10, and by up to 10⁵. The other 14 were off by a median factor of about 6,000, and by up to 10¹⁰ or more, nearly all too low, as were all 7 at attractive centres.", "barriers": "Missed. The cross-sections' own had a value for only 11, which missed by 0.02 eV on average, or as much as their size. Of the 16 classical barriers on the curves, 8 were under 0.1 eV, and the rest were 0.12 to 2.3 eV. So a high barrier or a small cross-section here doesn't show that the real capture is slow."}, "known_error": "A random sample, of 69 levels of 25 defects, was repeated in HSE06 in a cell about twice as large, at one k-point. In gaps over 2 eV the levels moved by 0.3% of the gap on average, the relaxation energies by 1.5% of their mean and the barriers by 5% of theirs. In narrower gaps those were 1.3%, 7% and 27%, the last mostly in a few cases. Cross-sections typically moved under twofold, but at worst by over 10⁵ (in Ge). By the later, fuller set of those repeats, about one in nine distances between the minima, and one in seven Huang–Rhys factors, moved by 10% or more. Searching 26 crossings in all coordinates changed their barriers by about 20% of their mean, and lowered 5 by over 0.1 eV. In a small cell, VASP's HSE06 repeated 172 sums of the two relaxation energies to 0.3% of their mean in the wider gaps, and to 0.5% in the narrower. In one more it ended in another electronic state, and was 55% higher. A barrier that rests on an extended curve is rough. Searching 61 defects again, with three times the random moves, found a lower state at 7 of their 183 stable charges (4%).", "definitions": "Q is the mass-weighted distance along the straight line from the higher charge's minimum (x = 0) to the lower's (x = 1). A charge's relaxation energy is its energy at the other's structure above its own minimum. Its phonon energy is from the cell's curvature along Q about that minimum, and its Huang–Rhys factor counts the phonons in its relaxation. A barrier on the curves is the least classical energy at which the two states meet, with the carrier at its band's edge. Tunnelling or a crossing off the line can make a real activation energy far lower, and a repulsive centre's field adds to it. Marcus's is (released − λ)²/4λ, for the mean relaxation energy λ, where the two are within twofold. A capture is inverted if it releases more than the final charge's relaxation energy. Light's energies are vertical ones, between the level and that band's edge. They're given where they lie in the gap and both charges keep the carrier on the defect, and don't show that it glows. A width is at half height, for a Gaussian. It takes one vibration along the line for all those in the cell, and so is narrower than they would give wherever soft and stiff ones both take part. A cross-section is for direct capture by many phonons alone, into one final structure, and is the coefficient over √(3kT/m), with the density-of-states mass. It leaves out capture through excited or hydrogen-like states, other vibrations, Auger capture and light, so a real one can be far larger. The carrier is taken to be in its band, though many oxides trap holes by themselves. A host's atom between the sites, with an empty site beside it, has sometimes just swung aside by about 1 Å, with its bonds whole. A small v is a vacancy.", "notes_with_values_in_HSE06_unless_they_name_another_method": ["In this host HSE06 traps a hole with no defect, about 0.11 eV from its band's edge. So a defect binds one only by as much as its level is deeper than that."], "band_gap_eV": {"HSE06": 5.72, "DD-r²SCAN": 6.58, "HISS": 6.58, "r²SCAN": 4.59}, "level_above_valence_band_eV": {"HSE06": 3.73, "DD-r²SCAN": 4.03, "HISS": 4.16, "r²SCAN": 3.04}, "distance_between_the_minima_u½Å": {"HSE06": 1.76, "DD-r²SCAN": 1.77, "HISS": 1.71, "r²SCAN": 1.73}, "longest_move_of_an_atom_Å": {"HSE06": 0.11, "DD-r²SCAN": 0.11, "HISS": 0.11, "r²SCAN": 0.11}, "part_of_each_relaxation_energy_from_ions_beyond_the_cell_eV": 0.28, "states": [{"charge": 0, "net_spin_μB": 1, "structure_in_HSE06": "One W lies on a 7-fold site of Hf, with 7 O at 1.90 to 2.21 Å. One Sc lies on a 7-fold site of Hf, with 7 O at 2.04 to 2.31 Å. Those two atoms are 3.26 Å apart.", "relaxation_energy_eV": {"HSE06": 0.96, "DD-r²SCAN": 1.0, "HISS": 1.04, "r²SCAN": 0.89}, "phonon_energy_meV": {"HSE06": 44, "DD-r²SCAN": 45, "HISS": 48, "r²SCAN": 42}, "Huang_Rhys_factor": {"HSE06": 19.0, "DD-r²SCAN": 19.0, "HISS": 19.0, "r²SCAN": 18.0}}, {"charge": -1, "net_spin_μB": 2, "structure_in_HSE06": "One W lies on a 7-fold site of Hf, with 7 O at 1.99 to 2.20 Å. One Sc lies on a 7-fold site of Hf, with 7 O at 2.06 to 2.35 Å. Those two atoms are 3.25 Å apart.", "relaxation_energy_eV": {"HSE06": 1.0, "DD-r²SCAN": 1.05, "HISS": 1.08, "r²SCAN": 0.91}, "phonon_energy_meV": {"HSE06": 44, "DD-r²SCAN": 44, "HISS": 47, "r²SCAN": 42}, "Huang_Rhys_factor": {"HSE06": 20.0, "DD-r²SCAN": 21.0, "HISS": 20.0, "r²SCAN": 18.0}}], "electron_capture": {"reaction": "Sc_Hf–W_Hf(0) + e⁻ → Sc_Hf–W_Hf(-1)", "centre": "neutral", "energy_released_eV": {"HSE06": 1.99, "DD-r²SCAN": 2.55, "HISS": 2.42, "r²SCAN": 1.54}, "barrier_rests_on_an_extended_curve_in": "HSE06", "Marcus's_barrier_eV": {"HSE06": 0.26, "DD-r²SCAN": 0.56, "HISS": 0.43, "r²SCAN": 0.12}, "emitted_light_eV": {"HSE06": 0.99, "DD-r²SCAN": 1.5, "HISS": 1.33, "r²SCAN": 0.64}, "its_width_at_0_K_eV": {"HSE06": 0.55, "DD-r²SCAN": 0.57, "HISS": 0.59}, "absorbed_light_that_frees_the_carrier_eV": {"HSE06": 2.95, "DD-r²SCAN": 3.55, "HISS": 3.46, "r²SCAN": 2.43}, "direct_multiphonon_cross_section_at_300_K_cm²": {"HSE06": 6e-18, "DD-r²SCAN": 2.2e-20, "HISS": 2.7e-19, "r²SCAN": 1e-16}, "its_range_among_the_hybrids_in_decades": 2.4, "in_HSE06": {"coupling_eV_per_u½Å": 0.013, "coupling_taken_at": "Sc_Hf–W_Hf(-1)", "Sommerfeld_factor_at_300_K": 1.0, "coefficient_at_300_K_cm³_per_s": 5.6e-11, "cross_section_cm²": {"150 K": 3.6e-18, "450 K": 1.2e-17}, "its_activation_energy_near_300_K_eV": 0.04}}, "hole_capture": {"reaction": "Sc_Hf–W_Hf(-1) + h⁺ → Sc_Hf–W_Hf(0)", "centre": "attractive", "energy_released_eV": {"HSE06": 3.73, "DD-r²SCAN": 4.03, "HISS": 4.16, "r²SCAN": 3.04}, "barrier_rests_on_an_extended_curve_in": "HSE06, DD-r²SCAN, HISS and r²SCAN", "barrier_on_the_curves_eV": {"DD-r²SCAN": "over 2.5", "HISS": "over 2.5"}, "Marcus's_barrier_eV": {"HSE06": 1.93, "DD-r²SCAN": 2.2, "HISS": 2.25, "r²SCAN": 1.28}, "emitted_light_eV": {"HSE06": 2.77, "DD-r²SCAN": 3.03, "HISS": 3.12, "r²SCAN": 2.15}, "its_width_at_0_K_eV": {"HSE06": 0.53, "DD-r²SCAN": 0.54, "HISS": 0.56, "r²SCAN": 0.51}, "absorbed_light_that_frees_the_carrier_eV": {"HSE06": 4.73, "DD-r²SCAN": 5.08, "HISS": 5.24, "r²SCAN": 3.95}, "doubts_on_the_cross_section": "In HSE06 the capture releases over three times its relaxation energy, where one vibration gives far too little, and other routes usually take over. An attractive centre often captures much faster through its hydrogen-like states.", "direct_multiphonon_cross_section_at_300_K_cm²": {"HSE06": "under 1e-24", "DD-r²SCAN": "under 1e-24", "HISS": "under 1e-24", "r²SCAN": "under 1e-24"}, "in_HSE06": {"coupling_eV_per_u½Å": 0.024, "coupling_taken_at": "Sc_Hf–W_Hf(0)", "Sommerfeld_factor_at_300_K": 15.0}}, "agreement_between_methods": {"the_level_lies": {"in the gap's upper half": "HSE06, DD-r²SCAN, HISS and r²SCAN"}, "the_lower_barrier_on_the_curves_is": {"the electron's": "HSE06, DD-r²SCAN, HISS and r²SCAN"}, "the_electron's_capture_is": {"inverted": "HSE06, DD-r²SCAN, HISS and r²SCAN"}, "the_hole's_capture_is": {"inverted": "HSE06, DD-r²SCAN, HISS and r²SCAN"}, "range_of_λ_among_the_hybrids_as_percent_of_its_mean": 8}, "atoms_in_HSE06": {"orbital_that_takes_the_carrier": "By Löwdin's projections at x = 0.5 and one k-point, which can make like atoms differ, it has 68% on W1 (mostly d) and 7% on O2 (mostly p), and 1% on the half of the atoms that is furthest from the defect.", "bonds_and_near_distances_that_change_most_Å_from_0_to_-1": ["O2–W1 1.920 → 2.056", "Hf2–O2 2.146 → 2.039", "O1–W1 1.901 → 1.989", "O1–Sc1 2.255 → 2.168", "Hf1–O2 2.182 → 2.105", "O5–W1 2.077 → 2.154"], "columns": "atom | place at x = 0, in Å from the defect's middle | move to x = 1, in Å | moments at x = 0 and 1, in μB | Bader charges likewise", "nearest_atoms": ["W1 | 1.20 -0.23 1.07 | 0.05 0.03 -0.01 | 0.77 1.52 | 2.88 2.49", "Sc1 | -1.20 0.23 -1.07 | 0.01 -0.01 0.04 | 0.01 0.01 | 2.19 2.18", "O1 | -0.31 0.91 0.88 | -0.10 -0.02 -0.01 | 0.03 0.05 | -1.26 -1.31", "O2 | 0.12 -1.65 1.79 | -0.06 -0.04 0.04 | 0.02 0.07 | -1.27 -1.32", "O3 | 0.54 -0.85 -0.69 | -0.01 -0.03 -0.01 | 0.03 0.04 | -1.28 -1.31", "O4 | -0.05 1.75 -1.80 | 0.00 0.00 0.00 | 0.00 0.00 | -1.35 -1.36", "O5 | 2.76 -1.27 0.18 | 0.09 -0.03 -0.06 | 0.01 0.04 | -1.36 -1.38", "O6 | 1.84 1.24 2.47 | 0.04 0.04 0.05 | 0.03 0.04 | -1.36 -1.38", "O7 | -2.73 1.36 -0.05 | -0.05 0.00 -0.01 | 0.00 0.00 | -1.41 -1.42", "O8 | -1.88 -1.24 -2.50 | -0.01 -0.01 0.00 | 0.00 0.00 | -1.41 -1.41", "O9 | 2.33 -1.20 2.69 | 0.03 0.00 -0.01 | 0.01 0.03 | -1.36 -1.38", "O10 | 2.29 1.31 -0.09 | 0.01 0.03 0.00 | 0.01 0.03 | -1.38 -1.38", "O11 | -2.31 -1.33 0.14 | -0.02 -0.01 0.00 | 0.00 0.00 | -1.40 -1.40", "O12 | -2.39 1.31 -2.73 | 0.00 0.00 0.00 | 0.00 0.00 | -1.40 -1.41", "Hf1 | 0.82 -2.35 3.73 | -0.02 0.02 -0.04 | 0.01 0.02 | 2.77 2.77", "Hf2 | -1.67 -2.79 1.51 | 0.04 0.02 0.01 | 0.01 0.01 | 2.77 2.76"]}, "curves_in_HSE06": {"columns": "x | Q in u½Å | the cell's energy in eV above its own minimum, of Sc_Hf–W_Hf(0) | of Sc_Hf–W_Hf(-1). Brackets mark a point that the curve leaves out, as one charge's electrons are changing their state there or before it, and a dash one that wasn't obtained.", "points": ["-1.77 | -3.12 | 2.618 | –", "-1.33 | -2.34 | 1.415 | (3.495)", "-0.89 | -1.56 | 0.613 | (2.545)", "-0.44 | -0.78 | 0.148 | 1.499", "0.00 | 0.00 | 0.000 | 0.714", "0.25 | 0.44 | 0.044 | 0.399", "0.50 | 0.88 | 0.175 | 0.177", "0.75 | 1.32 | 0.389 | 0.044", "1.00 | 1.76 | 0.680 | 0.000", "1.45 | 2.54 | 1.367 | 0.138", "1.93 | 3.39 | (2.356) | 0.598", "2.43 | 4.27 | – | 1.400", "2.95 | 5.18 | – | 2.602"]}, "host_crystal": {"primitive_cell_Å": ["5.1136 0.0000 -0.0068", "0.0000 5.1816 0.0000", "-0.8647 0.0000 5.2237"], "supercell_matrix": [[-1, 2, -1], [1, 2, 1], [2, -1, -1]], "nearest_image_Å": 12.4, "means_over_directions_in_r²SCAN": {"optical_permittivity": 4.55, "static_permittivity": 17.6, "mean_longitudinal_optical_phonon_meV": 83}, "masses_of_one_band_and_valley_in_HSE06": {"electron": {"density_of_states": 1.6, "harmonic_mean": 1.3}, "hole": {"density_of_states": 3.1, "harmonic_mean": 2.7}}}, "run_times": ["HSE06 relaxation and search for lower electronic states in our DFT code, 3 runs (144 atoms): 30 to 62 s each on one H100.", "HSE06 in our DFT code: both charges' relaxations, the points of both curves, and the searches for lower electronic states (144 atoms): 336 s on one H100.", "HSE06 relaxation of the perfect supercell, and band edges in the primitive cell, in our DFT code (144 atoms): 19 s on one H200.", "HSE06 electron–phonon couplings with the band edges in our DFT code (144 atoms): 233 s on one H100.", "DD-r²SCAN in our DFT code: both charges' relaxations, the points of both curves, and the searches for lower electronic states (144 atoms): 406 s on one H100.", "DD-r²SCAN relaxation of the perfect supercell, and band edges in the primitive cell, in our DFT code (144 atoms): 17 s on one H200.", "HISS in our DFT code: both charges' relaxations, the points of both curves, and the searches for lower electronic states (144 atoms): 446 s on one H100.", "HISS relaxation of the perfect supercell, and band edges in the primitive cell, in our DFT code (144 atoms): 49 s on one H200.", "r²SCAN in our DFT code: both charges' relaxations, the points of both curves, and the searches for lower electronic states (144 atoms): 1,300 s on 32 vCPUs (Intel Xeon 6975P-C).", "r²SCAN relaxation of the perfect supercell, and band edges in the primitive cell, in our DFT code (144 atoms): 20 s on 32 vCPUs (AMD EPYC)."]}